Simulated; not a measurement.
{"material": "ScGa₃ on AlN(0001)", "family": "contacts to nitride semiconductors", "design": {"semiconductor": "AlN", "face": "(0001)", "contact": "ScGa3"}, "name": "ScGa₃ on AlN(0001)", "semiconductor": "AlN", "semiconductor_face": "(0001)", "contact": "ScGa3", "contact_structure": "relaxed from COD 1523115", "contact_space_group": "Pm-3m", "spin": "none, so any magnetic order is left out", "terminating_element": null, "segregated_element": null, "method": "Periodic cells of alternating semiconductor and contact, each with two interfaces and its own orientation of the contact, which takes the strain. The learned potential PET-MAD chose each cell's endings and arrangement. Our DFT code then relaxed all but the semiconductor's middle in r²SCAN (PAW, 480 eV). A barrier joins r²SCAN's Fermi level to the bulk's HSE06 band edges through the electrostatic potential in that middle, with spin–orbit coupling in the valence edge. It is the named face's, and the interface energy is the mean of that face's and the opposite one's. The interface energy is against the bulk semiconductor and the strained contact, whose strain energy is the learned potential's, at the chemical potentials given, which are in the middle of any range that is left free, and against the pure element for any added atoms. That with no reservoir has each cell at the potentials that favour it least, of those that the two crystals allow. A relaxation has settled once its forces are under 0.12 eV/Å and the next step promises under 0.03 eV, or once they are under 0.35 eV/Å and two steps have gained under 0.03 eV.", "check_against_measurements": {"summary": "This method failed its comparison with measurements on such contacts. Against published electron barriers of 13 contacts on GaN and AlN, it was 1.16 eV off (root mean square), though studies of n-type and p-type layers differ by more than that among themselves. Within one study, the difference between two contacts was 1.00 eV off, which is worse than the 0.42 eV of predicting none. AlGaN₂, BN, most compounds and interface energies are unchecked. That comparison came before the search was made to favour stoichiometric faces, and a rerun of most of its cases was still worse than predicting none. The calculated gaps of GaN and AlN are 3.15 and 5.61 eV, against a measured 3.43 (Liu et al., MRS Proceedings) and 6.02 (Physical Review B 82, 075208, 2010). So these values are this method's, and aren't known to be a real contact's.", "properties": {}}, "notes": ["on this polar face the barrier is rough, as the potential's slope in the semiconductor's middle is followed in a straight line to the face", "every interface is clean and at 0 K; the search lets the outer 3 to 4 Å of each crystal mix, which for a reactive metal can take up most or all of the contact, as that may be only 11 Å thick", "the search is short and can miss the lowest arrangement, and the barriers have no image lowering or band bending", "the k-mesh is shifted to leave out the zone's centre, so states at a band's very edge aren't sampled; a negative barrier means that the Fermi level lies in the band, and its size is rough", "VASP supplied the band edges' small steps from the k-mesh to the true extrema, and the spin–orbit shift", "in choosing the cells, any more or less N than a stoichiometric face has was priced at whichever end of the semiconductor's range of chemical potentials favours it least", "the search could add or remove outer atoms, so the element that meets the contact needn't be the one that usually ends this face"], "electron_barrier_eV": 2.29, "hole_barrier_eV": 3.32, "hse06_band_gap_eV": 5.61, "interface_energy_J_per_m2": 1.41, "interface_energy_with_no_reservoir_J_per_m2": 1.92, "values_are": "means over the cells", "cells_without_a_result": 0, "barrier_standard_error_eV": 0.16, "barrier_standard_error_is": "from the 0.27 eV by which such a contact's cells usually scatter", "chemical_potentials_against_the_elements_eV": {"Al": -1.63, "N": -1.63, "Sc": -1.04, "Ga": -0.35}, "cells": [{"contact_face": "(100)", "contact_strains_percent": [-2.9, -6.6], "area_angstrom2": 75.2, "formula": "Al81Ga55N81Sc21", "electron_barrier_eV": 2.45, "hole_barrier_eV": 3.15, "interface_energy_J_per_m2": 1.38, "rough_electron_barrier_at_the_opposite_face_eV": 2.26, "k_mesh": [6, 2, 1], "largest_force_eV_per_angstrom": 0.089, "relaxation_settled": true, "thickest_mixed_layer_angstrom": 0.0, "contact_atoms": 76, "contact_atoms_over_3.6_angstrom_from_the_semiconductors": 60, "structure_from_the_learned_potential": {"lattice_angstrom": [[0.0, 5.38, 0.0], [-13.977, -2.69, 0.0], [-5.366, -3.336, 39.994]], "species": ["Ga", "Ga", "Ga", "Ga", "Ga", "Ga", "Ga", "Ga", "Ga", "Ga", "Ga", "Sc", "Sc", "Sc", "Sc", "Sc", "N", "N", "N", "N", "N", "N", "N", "N", "N", "Al", "Al", "Al", "Al", "Al", "Al", "Al", "Al", "Al", "N", "N", "N", "N", "N", "N", "N", "N", "N", "Al", "Al", "Al", "Al", "Al", "Al", "Al", "Al", "Al", "N", "N", "N", "N", "N", "N", "N", "N", "N", "Al", "Al", "Al", "Al", "Al", "Al", "Al", "Al", "Al", "N", "N", "N", "N", "N", "N", "N", "N", "N", "Al", "Al", "Al", "Al", "Al", "Al", "Al", "Al", "Al", "N", "N", "N", "N", "N", "N", "N", "N", "N", "Al", "Al", "Al", "Al", "Al", "Al", "Al", "Al", "Al", "N", "N", "N", "N", "N", "N", "N", "N", "N", "Al", "Al", "Al", "Al", "Al", "Al", "Al", "Al", "Al", "N", "N", "N", "N", "N", "N", "N", "N", "N", "Al", "Al", "Al", "Al", "Al", "Al", "Al", "Al", "Al", "N", "N", "N", "N", "N", "N", "N", "N", "N", "Al", "Al", "Al", "Al", "Al", "Al", "Al", "Al", "Al", "N", "N", "N", "N", "N", "N", "N", "N", "N", "Al", "Al", "Al", "Al", "Al", "Al", "Al", "Al", "Al", "Ga", "Sc", "Ga", "Ga", "Ga", "Ga", "Ga", "Ga", "Ga", "Ga", "Ga", "Ga", "Ga", "Ga", "Sc", "Sc", "Sc", "Sc", "Sc", "Ga", "Ga", "Ga", "Ga", "Ga", "Ga", "Ga", "Ga", "Ga", "Ga", "Ga", "Sc", "Sc", "Sc", "Sc", "Sc", "Ga", "Ga", "Ga", "Ga", "Ga", "Ga", "Ga", "Ga", "Ga", "Ga", "Ga", "Ga", "Ga", "Ga", "Ga", "Sc", "Sc", "Sc", "Sc", "Sc", "Ga", "Ga", "Ga", "Ga", "Ga"], "cartesian_positions_angstrom": [[-1.42, 2.323, -14.27], [-12.425, -0.371, -14.264], [-9.665, -0.373, -14.217], [-6.931, -0.427, -14.195], [-6.915, 2.252, -14.188], [-4.177, 2.32, -14.196], [-1.494, 4.822, -14.124], [-12.359, 2.121, -14.125], [-9.658, 2.25, -14.089], [-4.19, -0.425, -14.088], [-13.903, -2.009, -12.486], [-11.057, -1.629, -12.14], [-2.744, 1.076, -12.122], [-5.804, 3.607, -11.955], [-8.086, 0.904, -11.941], [-13.944, 0.69, -11.895], [-6.261, -0.096, -10.419], [-7.718, 2.585, -10.413], [-1.538, 2.674, -10.361], [-13.975, 2.589, -10.339], [-12.446, -0.005, -10.338], [-9.311, 0.026, -10.332], [-4.669, 2.732, -10.31], [-3.108, 0.102, -10.249], [-10.866, 2.789, -10.243], [-1.602, 4.482, -9.686], [-7.797, -0.992, -9.704], [-6.178, 1.709, -9.697], [-12.374, 1.803, -9.675], [-9.348, 1.837, -9.662], [-4.628, -0.839, -9.652], [-0.003, 1.707, -9.662], [-3.117, 1.887, -9.582], [-10.87, -0.803, -9.581], [-7.77, -0.923, -7.816], [-1.558, 4.479, -7.796], [-6.206, 1.767, -7.811], [-12.418, 1.792, -7.788], [-9.314, 1.797, -7.787], [-0.001, 1.775, -7.786], [-4.662, -0.887, -7.78], [-3.107, 1.819, -7.736], [-10.87, -0.872, -7.736], [-7.756, 2.675, -7.175], [-6.223, -0.014, -7.172], [-13.978, 2.677, -7.167], [-3.103, 0.006, -7.161], [-10.871, 2.694, -7.161], [-4.675, 2.696, -7.158], [-9.302, 0.004, -7.159], [-1.541, 2.696, -7.153], [-12.436, 0.006, -7.153], [-12.429, 0.0, -5.275], [-9.309, 0.001, -5.28], [-10.87, 2.688, -5.28], [-6.217, -0.004, -5.288], [-7.761, 2.686, -5.29], [-3.106, -0.001, -5.28], [-4.668, 2.691, -5.279], [-0.001, -0.003, -5.284], [-1.549, 2.691, -5.275], [-0.0, 1.79, -4.666], [-10.869, -0.895, -4.673], [-12.424, 1.793, -4.668], [-7.764, -0.902, -4.669], [-9.316, 1.794, -4.67], [-4.661, 4.484, -4.67], [-6.214, 1.789, -4.669], [-1.553, 4.483, -4.667], [-3.108, 1.795, -4.673], [0.0, 1.793, -2.781], [-10.871, -0.897, -2.781], [-12.424, 1.793, -2.781], [-7.765, -0.897, -2.781], [-9.318, 1.793, -2.781], [-4.659, 4.483, -2.781], [-6.212, 1.793, -2.781], [-1.553, 4.483, -2.781], [-3.106, 1.793, -2.781], [-12.424, 0.0, -2.193], [-9.318, 0.0, -2.193], [-10.871, 2.69, -2.193], [-6.212, 0.0, -2.193], [-7.765, 2.69, -2.193], [-3.106, 0.0, -2.193], [-4.659, 2.69, -2.193], [0.0, 0.0, -2.193], [-1.553, 2.69, -2.193], [-12.424, 0.0, -0.294], [-9.318, 0.0, -0.294], [-10.871, 2.69, -0.294], [-6.212, 0.0, -0.294], [-7.765, 2.69, -0.294], [-3.106, 0.0, -0.294], [-4.659, 2.69, -0.294], [0.0, 0.0, -0.294], [-1.553, 2.69, -0.294], [0.0, 1.793, 0.294], [-10.871, -0.897, 0.294], [-12.424, 1.793, 0.294], [-7.765, -0.897, 0.294], [-9.318, 1.793, 0.294], [-4.659, 4.483, 0.294], [-6.212, 1.793, 0.294], [-1.553, 4.483, 0.294], [-3.106, 1.793, 0.294], [0.0, 1.793, 2.193], [-10.871, -0.897, 2.193], [-12.424, 1.793, 2.193], [-7.765, -0.897, 2.193], [-9.318, 1.793, 2.193], [-4.659, 4.483, 2.193], [-6.212, 1.793, 2.193], [-1.553, 4.483, 2.193], [-3.106, 1.793, 2.193], [-12.424, 0.0, 2.781], [-9.318, 0.0, 2.781], [-10.871, 2.69, 2.781], [-6.212, 0.0, 2.781], [-7.765, 2.69, 2.781], [-3.106, 0.0, 2.781], [-4.659, 2.69, 2.781], [0.0, 0.0, 2.781], [-1.553, 2.69, 2.781], [-12.423, 0.001, 4.691], [-9.32, -0.001, 4.691], [-10.873, 2.692, 4.696], [-6.212, -0.0, 4.687], [-7.764, 2.691, 4.686], [-3.107, 0.0, 4.687], [-4.66, 2.689, 4.688], [0.002, 0.002, 4.698], [-1.551, 2.686, 4.688], [0.002, 1.799, 5.268], [-10.872, -0.892, 5.269], [-12.422, 1.79, 5.269], [-7.763, -0.897, 5.262], [-9.314, 1.794, 5.259], [-4.66, 4.482, 5.259], [-6.214, 1.792, 5.262], [-1.557, 4.48, 5.256], [-3.108, 1.794, 5.261], [-1.558, 4.476, 7.164], [-9.314, 1.795, 7.167], [-4.66, 4.481, 7.17], [-3.109, 1.794, 7.175], [-7.759, -0.896, 7.176], [-6.217, 1.793, 7.175], [-13.972, -0.885, 7.194], [-10.873, -0.885, 7.195], [-12.42, 1.785, 7.197], [-0.013, 5.379, 7.713], [-10.858, 2.693, 7.729], [-3.108, -0.001, 7.729], [-9.303, 0.007, 7.741], [-4.667, 2.69, 7.738], [-1.565, 2.691, 7.746], [-6.205, 0.001, 7.741], [-7.767, 2.692, 7.743], [-12.421, -0.002, 7.771], [-0.03, 5.377, 9.611], [-10.856, 2.695, 9.635], [-3.097, -0.005, 9.636], [-9.285, 0.008, 9.655], [-4.686, 2.685, 9.655], [-6.184, -0.001, 9.662], [-7.781, 2.692, 9.664], [-1.578, 2.68, 9.681], [-12.418, -0.003, 9.787], [-12.429, 1.851, 10.188], [-1.565, 4.481, 10.247], [-0.039, 1.754, 10.254], [-4.636, 4.472, 10.244], [-3.144, 1.771, 10.252], [-6.234, 1.788, 10.253], [-7.734, -0.903, 10.259], [-9.322, 1.792, 10.269], [-10.804, -0.92, 10.263], [-12.825, 2.793, 12.532], [-12.474, 0.122, 12.763], [-9.791, -1.025, 12.798], [-1.077, 1.598, 12.884], [-6.974, -1.105, 12.81], [-3.854, 1.553, 12.803], [-3.976, 4.256, 12.794], [-6.744, 1.606, 12.837], [-1.188, 4.217, 12.872], [-9.624, 1.618, 12.889], [-11.086, 3.008, 14.529], [-2.517, 0.219, 14.694], [-8.138, 0.28, 14.715], [-5.34, 2.941, 14.701], [-5.322, 0.247, 15.126], [-2.494, 2.916, 15.171], [-8.216, 2.967, 15.195], [-13.726, -2.486, 15.216], [-10.819, 0.328, 15.358], [-13.624, 0.205, 15.432], [-9.498, 1.642, 17.371], [-6.704, -1.098, 17.222], [-1.135, 4.295, 17.315], [-12.252, -1.134, 17.35], [-3.909, 1.592, 17.217], [-12.259, 1.65, 17.367], [-9.497, -1.084, 17.35], [-3.869, 4.32, 17.223], [-1.147, 1.535, 17.308], [-6.729, 1.582, 17.218], [-10.893, 0.26, 19.466], [-8.065, 2.945, 19.437], [-2.509, 2.928, 19.386], [-13.714, -2.443, 19.463], [-5.304, 0.251, 19.385], [-10.88, 2.949, 19.497], [-8.092, 0.254, 19.353], [-2.542, 0.238, 19.581], [-13.682, 0.244, 19.293], [-5.289, 2.94, 19.155], [-9.48, 1.612, 21.533], [-6.66, -1.112, 21.508], [-1.109, 4.254, 21.526], [-12.294, -1.085, 21.533], [-3.937, 1.621, 21.519], [-12.306, 1.591, 21.535], [-9.476, -1.094, 21.536], [-3.938, 4.242, 21.515], [-1.097, 1.634, 21.527], [-6.656, 1.615, 21.516], [-10.91, 0.272, 23.576], [-8.077, 2.933, 23.617], [-2.522, 2.923, 23.632], [-13.671, -2.419, 23.569], [-5.298, 0.246, 23.6], [-10.874, 2.956, 23.883], [-8.119, 0.242, 23.568], [-2.475, 0.23, 23.533], [-13.697, 0.261, 23.904], [-5.306, 2.908, 24.065]]}, "structure_relaxed_in_r2scan": {"lattice_angstrom": [[0.0, 5.38, 0.0], [-13.977, -2.69, 0.0], [-5.306, -3.32, 39.837]], "species": ["Ga", "Ga", "Ga", "Ga", "Ga", "Ga", "Ga", "Ga", "Ga", "Ga", "Ga", "Sc", "Sc", "Sc", "Sc", "Sc", "N", "N", "N", "N", "N", "N", "N", "N", "N", "Al", "Al", "Al", "Al", "Al", "Al", "Al", "Al", "Al", "N", "N", "N", "N", "N", "N", "N", "N", "N", "Al", "Al", "Al", "Al", "Al", "Al", "Al", "Al", "Al", "N", "N", "N", "N", "N", "N", "N", "N", "N", "Al", "Al", "Al", "Al", "Al", "Al", "Al", "Al", "Al", "N", "N", "N", "N", "N", "N", "N", "N", "N", "Al", "Al", "Al", "Al", "Al", "Al", "Al", "Al", "Al", "N", "N", "N", "N", "N", "N", "N", "N", "N", "Al", "Al", "Al", "Al", "Al", "Al", "Al", "Al", "Al", "N", "N", "N", "N", "N", "N", "N", "N", "N", "Al", "Al", "Al", "Al", "Al", "Al", "Al", "Al", "Al", "N", "N", "N", "N", "N", "N", "N", "N", "N", "Al", "Al", "Al", "Al", "Al", "Al", "Al", "Al", "Al", "N", "N", "N", "N", "N", "N", "N", "N", "N", "Al", "Al", "Al", "Al", "Al", "Al", "Al", "Al", "Al", "N", "N", "N", "N", "N", "N", "N", "N", "N", "Al", "Al", "Al", "Al", "Al", "Al", "Al", "Al", "Al", "Ga", "Sc", "Ga", "Ga", "Ga", "Ga", "Ga", "Ga", "Ga", "Ga", "Ga", "Ga", "Ga", "Ga", "Sc", "Sc", "Sc", "Sc", "Sc", "Ga", "Ga", "Ga", "Ga", "Ga", "Ga", "Ga", "Ga", "Ga", "Ga", "Ga", "Sc", "Sc", "Sc", "Sc", "Sc", "Ga", "Ga", "Ga", "Ga", "Ga", "Ga", "Ga", "Ga", "Ga", "Ga", "Ga", "Ga", "Ga", "Ga", "Ga", "Sc", "Sc", "Sc", "Sc", "Sc", "Ga", "Ga", "Ga", "Ga", "Ga"], "cartesian_positions_angstrom": [[-1.416, 2.232, -14.234], [-12.466, -0.462, -14.233], [-9.662, -0.433, -14.149], [-6.951, -0.476, -14.152], [-6.931, 2.203, -14.142], [-4.219, 2.246, -14.127], [-1.465, 4.786, -14.083], [-12.41, 2.088, -14.088], [-9.665, 2.185, -14.011], [-4.221, -0.496, -14.006], [-13.915, -2.088, -12.332], [-11.07, -1.695, -12.154], [-2.762, 1.0, -12.142], [-5.811, 3.55, -11.971], [-8.103, 0.856, -11.967], [-13.948, 0.606, -11.951], [-6.262, -0.094, -10.375], [-7.715, 2.59, -10.37], [-1.533, 2.68, -10.304], [-13.973, 2.613, -10.266], [-12.447, -0.001, -10.285], [-9.306, 0.024, -10.291], [-4.674, 2.725, -10.272], [-3.102, 0.094, -10.208], [-10.869, 2.783, -10.205], [-1.594, 4.481, -9.679], [-7.792, -0.992, -9.697], [-6.185, 1.704, -9.692], [-12.379, 1.798, -9.672], [-9.342, 1.837, -9.67], [-4.633, -0.843, -9.662], [-0.002, 1.73, -9.634], [-3.113, 1.883, -9.587], [-10.869, -0.807, -9.585], [-7.768, -0.923, -7.787], [-1.558, 4.481, -7.761], [-6.209, 1.766, -7.783], [-12.418, 1.794, -7.756], [-9.312, 1.796, -7.766], [-0.001, 1.78, -7.744], [-4.663, -0.889, -7.762], [-3.107, 1.82, -7.718], [-10.869, -0.872, -7.717], [-7.757, 2.674, -7.179], [-6.22, -0.016, -7.176], [-13.977, 2.677, -7.168], [-3.105, 0.007, -7.173], [-10.868, 2.695, -7.172], [-4.675, 2.696, -7.17], [-9.301, 0.004, -7.169], [-1.545, 2.698, -7.154], [-12.432, 0.009, -7.155], [-12.426, 0.0, -5.26], [-9.308, 0.002, -5.269], [-10.869, 2.689, -5.269], [-6.217, -0.005, -5.275], [-7.761, 2.684, -5.276], [-3.107, -0.0, -5.27], [-4.667, 2.693, -5.269], [-0.0, -0.002, -5.266], [-1.551, 2.691, -5.26], [-0.0, 1.791, -4.677], [-10.867, -0.895, -4.685], [-12.423, 1.794, -4.679], [-7.764, -0.903, -4.68], [-9.316, 1.794, -4.681], [-4.66, 4.484, -4.682], [-6.212, 1.788, -4.681], [-1.553, 4.484, -4.678], [-3.109, 1.794, -4.684], [0.0, 1.793, -2.781], [-10.871, -0.897, -2.781], [-12.424, 1.793, -2.781], [-7.765, -0.897, -2.781], [-9.318, 1.793, -2.781], [-4.659, 4.483, -2.781], [-6.212, 1.793, -2.781], [-1.553, 4.483, -2.781], [-3.106, 1.793, -2.781], [-12.424, 0.0, -2.193], [-9.318, 0.0, -2.193], [-10.871, 2.69, -2.193], [-6.212, 0.0, -2.193], [-7.765, 2.69, -2.193], [-3.106, 0.0, -2.193], [-4.659, 2.69, -2.193], [0.0, 0.0, -2.193], [-1.553, 2.69, -2.193], [-12.424, 0.0, -0.294], [-9.318, 0.0, -0.294], [-10.871, 2.69, -0.294], [-6.212, 0.0, -0.294], [-7.765, 2.69, -0.294], [-3.106, 0.0, -0.294], [-4.659, 2.69, -0.294], [0.0, 0.0, -0.294], [-1.553, 2.69, -0.294], [0.0, 1.793, 0.294], [-10.871, -0.897, 0.294], [-12.424, 1.793, 0.294], [-7.765, -0.897, 0.294], [-9.318, 1.793, 0.294], [-4.659, 4.483, 0.294], [-6.212, 1.793, 0.294], [-1.553, 4.483, 0.294], [-3.106, 1.793, 0.294], [0.0, 1.793, 2.193], [-10.871, -0.897, 2.193], [-12.424, 1.793, 2.193], [-7.765, -0.897, 2.193], [-9.318, 1.793, 2.193], [-4.659, 4.483, 2.193], [-6.212, 1.793, 2.193], [-1.553, 4.483, 2.193], [-3.106, 1.793, 2.193], [-12.424, 0.0, 2.781], [-9.318, 0.0, 2.781], [-10.871, 2.69, 2.781], [-6.212, 0.0, 2.781], [-7.765, 2.69, 2.781], [-3.106, 0.0, 2.781], [-4.659, 2.69, 2.781], [0.0, 0.0, 2.781], [-1.553, 2.69, 2.781], [-12.424, 0.004, 4.68], [-9.321, 0.001, 4.682], [-10.873, 2.693, 4.686], [-6.215, 0.0, 4.678], [-7.766, 2.694, 4.678], [-3.108, 0.002, 4.676], [-4.664, 2.691, 4.679], [-0.001, 0.005, 4.687], [-1.553, 2.688, 4.677], [0.002, 1.803, 5.276], [-10.874, -0.89, 5.279], [-12.424, 1.792, 5.277], [-7.766, -0.894, 5.275], [-9.316, 1.795, 5.27], [-4.663, 4.485, 5.269], [-6.217, 1.793, 5.272], [-1.559, 4.481, 5.264], [-3.111, 1.796, 5.268], [-1.563, 4.482, 7.156], [-9.318, 1.797, 7.166], [-4.666, 4.484, 7.166], [-3.114, 1.797, 7.167], [-7.761, -0.895, 7.178], [-6.222, 1.795, 7.172], [-13.977, -0.88, 7.185], [-10.876, -0.88, 7.188], [-12.422, 1.789, 7.184], [-0.014, 5.383, 7.728], [-10.863, 2.698, 7.748], [-3.112, 0.002, 7.745], [-9.308, 0.008, 7.767], [-4.672, 2.692, 7.756], [-1.57, 2.695, 7.763], [-6.208, 0.005, 7.77], [-7.771, 2.692, 7.77], [-12.425, 0.004, 7.796], [-0.033, 5.386, 9.602], [-10.861, 2.698, 9.63], [-3.102, 0.0, 9.635], [-9.292, 0.008, 9.665], [-4.692, 2.688, 9.652], [-6.188, 0.002, 9.679], [-7.784, 2.697, 9.674], [-1.588, 2.69, 9.674], [-12.425, 0.005, 9.77], [-12.434, 1.862, 10.217], [-1.564, 4.49, 10.258], [-0.046, 1.764, 10.284], [-4.632, 4.472, 10.278], [-3.152, 1.777, 10.273], [-6.235, 1.796, 10.297], [-7.742, -0.897, 10.288], [-9.333, 1.796, 10.294], [-10.819, -0.922, 10.31], [-12.808, 2.797, 12.546], [-12.468, 0.118, 12.811], [-9.801, -1.067, 12.816], [-1.055, 1.584, 12.887], [-6.999, -1.123, 12.856], [-3.858, 1.53, 12.788], [-3.977, 4.222, 12.793], [-6.762, 1.588, 12.866], [-1.153, 4.196, 12.863], [-9.626, 1.565, 12.882], [-11.073, 2.931, 14.559], [-2.507, 0.197, 14.757], [-8.099, 0.226, 14.877], [-5.308, 2.906, 14.792], [-5.292, 0.214, 15.115], [-2.435, 2.895, 15.149], [-8.194, 2.907, 15.192], [-13.703, -2.516, 15.226], [-10.796, 0.259, 15.378], [-13.576, 0.173, 15.418], [-9.473, 1.589, 17.35], [-6.671, -1.149, 17.189], [-1.095, 4.244, 17.297], [-12.242, -1.17, 17.345], [-3.882, 1.568, 17.172], [-12.254, 1.59, 17.355], [-9.456, -1.13, 17.325], [-3.849, 4.274, 17.19], [-1.112, 1.51, 17.282], [-6.704, 1.53, 17.193], [-10.856, 0.214, 19.43], [-8.04, 2.895, 19.392], [-2.49, 2.886, 19.35], [-13.664, -2.483, 19.434], [-5.257, 0.218, 19.313], [-10.84, 2.904, 19.443], [-8.049, 0.203, 19.344], [-2.489, 0.196, 19.43], [-13.658, 0.204, 19.298], [-5.264, 2.907, 19.202], [-9.444, 1.56, 21.488], [-6.641, -1.147, 21.443], [-1.082, 4.232, 21.463], [-12.251, -1.126, 21.488], [-3.886, 1.556, 21.452], [-12.264, 1.549, 21.487], [-9.443, -1.138, 21.492], [-3.9, 4.212, 21.449], [-1.069, 1.577, 21.46], [-6.639, 1.558, 21.45], [-10.859, 0.231, 23.508], [-8.043, 2.877, 23.548], [-2.465, 2.871, 23.544], [-13.645, -2.456, 23.49], [-5.266, 0.21, 23.496], [-10.841, 2.913, 23.735], [-8.089, 0.194, 23.58], [-2.438, 0.185, 23.553], [-13.65, 0.224, 23.752], [-5.261, 2.869, 23.833]]}}, {"contact_face": "(110)", "contact_strains_percent": [1.7, -6.6], "area_angstrom2": 66.8, "formula": "Al72Ga37N72Sc17", "electron_barrier_eV": 2.2, "hole_barrier_eV": 3.4, "interface_energy_J_per_m2": 1.64, "rough_electron_barrier_at_the_opposite_face_eV": 1.94, "k_mesh": [6, 2, 1], "largest_force_eV_per_angstrom": 0.097, "relaxation_settled": true, "thickest_mixed_layer_angstrom": 0.0, "contact_atoms": 54, "contact_atoms_over_3.6_angstrom_from_the_semiconductors": 40, "structure_from_the_learned_potential": {"lattice_angstrom": [[0.0, 5.38, 0.0], [-12.424, 0.0, 0.0], [0.059, -0.291, 36.824]], "species": ["Sc", "Sc", "Ga", "Ga", "Ga", "Sc", "Ga", "Ga", "Ga", "Ga", "Ga", "Ga", "Sc", "Sc", "Sc", "Ga", "Sc", "Sc", "N", "N", "N", "N", "N", "N", "N", "N", "Al", "Al", "Al", "Al", "Al", "Al", "Al", "Al", "N", "N", "N", "N", "N", "N", "N", "N", "Al", "Al", "Al", "Al", "Al", "Al", "Al", "Al", "N", "N", "N", "N", "N", "N", "N", "N", "Al", "Al", "Al", "Al", "Al", "Al", "Al", "Al", "N", "N", "N", "N", "N", "N", "N", "N", "Al", "Al", "Al", "Al", "Al", "Al", "Al", "Al", "N", "N", "N", "N", "N", "N", "N", "N", "Al", "Al", "Al", "Al", "Al", "Al", "Al", "Al", "N", "N", "N", "N", "N", "N", "N", "N", "Al", "Al", "Al", "Al", "Al", "Al", "Al", "Al", "N", "N", "N", "N", "N", "N", "N", "N", "Al", "Al", "Al", "Al", "Al", "Al", "Al", "Al", "N", "N", "N", "N", "N", "N", "N", "N", "Al", "Al", "Al", "Al", "Al", "Al", "Al", "Al", "N", "N", "N", "N", "N", "N", "N", "N", "Al", "Al", "Al", "Al", "Al", "Al", "Al", "Al", "Ga", "Ga", "Ga", "Sc", "Sc", "Sc", "Ga", "Ga", "Ga", "Ga", "Ga", "Ga", "Sc", "Sc", "Sc", "Ga", "Ga", "Ga", "Ga", "Ga", "Ga", "Ga", "Ga", "Ga", "Ga", "Ga", "Ga", "Sc", "Sc", "Sc", "Ga", "Ga", "Ga", "Ga", "Ga", "Ga"], "cartesian_positions_angstrom": [[-0.73, 0.58, -15.476], [-9.024, 0.608, -15.41], [-9.032, 3.307, -15.324], [-4.822, 3.241, -15.308], [-0.671, 3.272, -15.308], [-4.852, 0.555, -15.361], [-6.954, 1.981, -14.068], [-11.116, 2.002, -14.058], [-2.684, 4.478, -14.0], [-11.106, 4.67, -13.993], [-6.982, 4.612, -13.951], [-2.658, 1.918, -13.867], [-4.894, 3.139, -12.458], [-9.12, 3.399, -12.389], [-0.594, 3.397, -12.274], [-3.677, 0.395, -12.159], [-7.472, 0.748, -11.769], [-10.922, 0.751, -11.748], [-9.303, 5.287, -10.436], [-7.796, 2.585, -10.367], [-10.847, 2.545, -10.37], [-12.36, 5.34, -10.362], [-1.484, 2.778, -10.344], [-4.684, 2.792, -10.315], [-3.14, 0.11, -10.257], [-6.288, 0.037, -10.205], [-3.086, 1.924, -9.735], [-1.568, 4.552, -9.701], [-10.872, 4.324, -9.667], [-0.051, 1.777, -9.65], [-4.685, 4.561, -9.645], [-7.762, 4.359, -9.637], [-6.159, 1.846, -9.61], [-9.299, 1.722, -9.614], [-3.099, 1.84, -7.822], [-10.863, 4.439, -7.809], [-1.554, 4.513, -7.815], [-0.002, 1.782, -7.79], [-7.782, 4.443, -7.78], [-9.316, 1.748, -7.768], [-4.66, 4.512, -7.772], [-6.207, 1.814, -7.755], [-3.104, 0.043, -7.188], [-1.559, 2.715, -7.183], [-0.001, 5.367, -7.176], [-6.218, 0.002, -7.166], [-4.641, 2.718, -7.16], [-9.324, 5.338, -7.147], [-10.875, 2.656, -7.151], [-7.766, 2.666, -7.13], [-9.323, -0.014, -5.278], [-10.871, 2.68, -5.282], [-6.219, 5.378, -5.285], [-7.77, 2.681, -5.267], [-3.102, 5.393, -5.296], [-4.655, 2.696, -5.28], [0.005, -0.005, -5.295], [-1.549, 2.698, -5.296], [-10.876, 4.475, -4.664], [-0.006, 1.79, -4.672], [-7.763, 4.478, -4.662], [-9.32, 1.783, -4.662], [-4.655, 4.491, -4.675], [-6.206, 1.792, -4.668], [-1.556, 4.488, -4.675], [-3.103, 1.8, -4.672], [-10.871, 4.483, -2.781], [0.0, 1.793, -2.781], [-7.765, 4.483, -2.781], [-9.318, 1.793, -2.781], [-4.659, 4.483, -2.781], [-6.212, 1.793, -2.781], [-1.553, 4.483, -2.781], [-3.106, 1.793, -2.781], [-9.318, 0.0, -2.193], [-10.871, 2.69, -2.193], [-6.212, 5.38, -2.193], [-7.765, 2.69, -2.193], [-3.106, 5.38, -2.193], [-4.659, 2.69, -2.193], [0.0, 0.0, -2.193], [-1.553, 2.69, -2.193], [-9.318, 0.0, -0.294], [-10.871, 2.69, -0.294], [-6.212, 5.38, -0.294], [-7.765, 2.69, -0.294], [-3.106, 5.38, -0.294], [-4.659, 2.69, -0.294], [0.0, 0.0, -0.294], [-1.553, 2.69, -0.294], [-10.871, 4.483, 0.294], [0.0, 1.793, 0.294], [-7.765, 4.483, 0.294], [-9.318, 1.793, 0.294], [-4.659, 4.483, 0.294], [-6.212, 1.793, 0.294], [-1.553, 4.483, 0.294], [-3.106, 1.793, 0.294], [-10.871, 4.483, 2.193], [0.0, 1.793, 2.193], [-7.765, 4.483, 2.193], [-9.318, 1.793, 2.193], [-4.659, 4.483, 2.193], [-6.212, 1.793, 2.193], [-1.553, 4.483, 2.193], [-3.106, 1.793, 2.193], [-9.318, 0.0, 2.781], [-10.871, 2.69, 2.781], [-6.212, 5.38, 2.781], [-7.765, 2.69, 2.781], [-3.106, 5.38, 2.781], [-4.659, 2.69, 2.781], [0.0, 0.0, 2.781], [-1.553, 2.69, 2.781], [-9.314, -0.001, 4.688], [-10.871, 2.68, 4.681], [-6.206, 5.384, 4.7], [-7.76, 2.686, 4.687], [-3.11, 5.386, 4.701], [-4.656, 2.695, 4.697], [-0.007, 0.0, 4.692], [-1.558, 2.691, 4.692], [-10.872, 4.473, 5.231], [-0.005, 1.798, 5.258], [-7.76, 4.478, 5.25], [-9.314, 1.795, 5.254], [-4.657, 4.484, 5.275], [-6.206, 1.801, 5.268], [-1.561, 4.481, 5.262], [-3.108, 1.8, 5.274], [-10.872, 4.456, 7.124], [-7.761, 4.471, 7.159], [-1.563, 4.481, 7.182], [-9.309, 1.794, 7.176], [-0.007, 1.8, 7.181], [-6.201, 1.81, 7.199], [-4.656, 4.489, 7.209], [-3.108, 1.812, 7.209], [-9.331, 5.359, 7.672], [-12.407, 5.366, 7.68], [-6.227, 0.008, 7.722], [-10.868, 2.685, 7.73], [-3.101, 0.019, 7.749], [-7.76, 2.694, 7.752], [-1.553, 2.699, 7.768], [-4.656, 2.702, 7.784], [-9.364, 5.325, 9.553], [-12.373, 5.339, 9.559], [-6.258, 0.014, 9.623], [-3.096, 0.043, 9.676], [-10.861, 2.657, 9.684], [-7.758, 2.684, 9.722], [-1.549, 2.704, 9.748], [-4.65, 2.72, 9.781], [-9.309, 1.701, 10.177], [-4.683, 4.563, 10.208], [-12.411, 1.714, 10.209], [-1.517, 4.54, 10.219], [-7.813, 4.508, 10.222], [-10.87, 4.451, 10.237], [-6.206, 1.76, 10.316], [-3.092, 1.797, 10.362], [-0.718, 0.349, 12.421], [-8.646, 0.334, 12.447], [-5.029, 0.307, 12.555], [-0.821, 3.033, 12.764], [-4.787, 2.984, 12.802], [-8.842, 3.033, 12.834], [-10.979, 4.708, 13.328], [-2.799, 1.332, 13.695], [-6.85, 1.642, 14.151], [-6.831, 4.354, 14.175], [-11.059, 1.965, 14.192], [-2.767, 4.159, 14.296], [-0.635, 0.315, 15.458], [-9.041, 0.308, 15.48], [-4.766, 0.32, 15.604], [-4.822, 2.993, 15.651], [-0.694, 3.003, 15.636], [-8.926, 3.005, 15.643], [-6.909, 1.643, 17.022], [-11.032, 1.627, 17.036], [-2.698, 1.673, 17.008], [-6.883, 4.349, 17.036], [-11.051, 4.304, 16.974], [-2.72, 4.366, 17.079], [-8.937, 0.305, 18.514], [-0.657, 0.298, 18.476], [-4.835, 0.285, 18.563], [-8.958, 2.996, 18.533], [-0.668, 2.987, 18.567], [-4.813, 2.976, 18.548], [-6.878, 4.32, 20.001], [-11.01, 4.351, 19.925], [-2.75, 4.312, 19.989], [-6.886, 1.65, 19.985], [-11.004, 1.661, 19.975], [-2.746, 1.62, 19.962]]}, "structure_relaxed_in_r2scan": {"lattice_angstrom": [[0.0, 5.38, 0.0], [-12.424, 0.0, 0.0], [0.048, -0.259, 36.813]], "species": ["Sc", "Sc", "Ga", "Ga", "Ga", "Sc", "Ga", "Ga", "Ga", "Ga", "Ga", "Ga", "Sc", "Sc", "Sc", "Ga", "Sc", "Sc", "N", "N", "N", "N", "N", "N", "N", "N", "Al", "Al", "Al", "Al", "Al", "Al", "Al", "Al", "N", "N", "N", "N", "N", "N", "N", "N", "Al", "Al", "Al", "Al", "Al", "Al", "Al", "Al", "N", "N", "N", "N", "N", "N", "N", "N", "Al", "Al", "Al", "Al", "Al", "Al", "Al", "Al", "N", "N", "N", "N", "N", "N", "N", "N", "Al", "Al", "Al", "Al", "Al", "Al", "Al", "Al", "N", "N", "N", "N", "N", "N", "N", "N", "Al", "Al", "Al", "Al", "Al", "Al", "Al", "Al", "N", "N", "N", "N", "N", "N", "N", "N", "Al", "Al", "Al", "Al", "Al", "Al", "Al", "Al", "N", "N", "N", "N", "N", "N", "N", "N", "Al", "Al", "Al", "Al", "Al", "Al", "Al", "Al", "N", "N", "N", "N", "N", "N", "N", "N", "Al", "Al", "Al", "Al", "Al", "Al", "Al", "Al", "N", "N", "N", "N", "N", "N", "N", "N", "Al", "Al", "Al", "Al", "Al", "Al", "Al", "Al", "Ga", "Ga", "Ga", "Sc", "Sc", "Sc", "Ga", "Ga", "Ga", "Ga", "Ga", "Ga", "Sc", "Sc", "Sc", "Ga", "Ga", "Ga", "Ga", "Ga", "Ga", "Ga", "Ga", "Ga", "Ga", "Ga", "Ga", "Sc", "Sc", "Sc", "Ga", "Ga", "Ga", "Ga", "Ga", "Ga"], "cartesian_positions_angstrom": [[-0.715, 0.552, -15.406], [-9.002, 0.582, -15.336], [-9.003, 3.281, -15.294], [-4.83, 3.237, -15.272], [-0.679, 3.246, -15.3], [-4.848, 0.553, -15.379], [-6.935, 1.968, -14.02], [-11.095, 1.995, -14.016], [-2.68, 4.473, -13.961], [-11.065, 4.625, -13.941], [-6.942, 4.579, -13.917], [-2.659, 1.879, -13.855], [-4.841, 3.098, -12.437], [-9.071, 3.342, -12.325], [-0.65, 3.314, -12.337], [-3.783, 0.374, -12.154], [-7.507, 0.71, -11.762], [-10.908, 0.73, -11.738], [-9.3, 5.288, -10.371], [-7.798, 2.603, -10.304], [-10.838, 2.557, -10.303], [-12.355, 5.359, -10.3], [-1.482, 2.773, -10.316], [-4.686, 2.787, -10.272], [-3.138, 0.103, -10.222], [-6.297, 0.041, -10.135], [-3.082, 1.916, -9.748], [-1.562, 4.554, -9.719], [-10.872, 4.332, -9.659], [-0.04, 1.786, -9.646], [-4.689, 4.562, -9.653], [-7.764, 4.367, -9.612], [-6.169, 1.849, -9.608], [-9.298, 1.722, -9.607], [-3.098, 1.842, -7.796], [-10.863, 4.443, -7.773], [-1.553, 4.513, -7.793], [-0.002, 1.787, -7.758], [-7.786, 4.445, -7.734], [-9.315, 1.747, -7.734], [-4.662, 4.512, -7.746], [-6.207, 1.819, -7.723], [-3.103, 0.043, -7.207], [-1.559, 2.719, -7.193], [-0.002, 5.37, -7.187], [-6.218, 0.006, -7.179], [-4.639, 2.72, -7.171], [-9.326, 5.34, -7.142], [-10.874, 2.658, -7.156], [-7.766, 2.666, -7.129], [-9.324, -0.012, -5.257], [-10.87, 2.682, -5.265], [-6.217, 5.38, -5.272], [-7.77, 2.682, -5.247], [-3.102, 5.395, -5.287], [-4.654, 2.697, -5.267], [0.004, -0.004, -5.281], [-1.549, 2.699, -5.282], [-10.878, 4.476, -4.674], [-0.007, 1.79, -4.685], [-7.762, 4.48, -4.674], [-9.321, 1.784, -4.67], [-4.653, 4.492, -4.689], [-6.204, 1.793, -4.68], [-1.558, 4.489, -4.688], [-3.102, 1.801, -4.685], [-10.871, 4.483, -2.781], [0.0, 1.793, -2.781], [-7.765, 4.483, -2.781], [-9.318, 1.793, -2.781], [-4.659, 4.483, -2.781], [-6.212, 1.793, -2.781], [-1.553, 4.483, -2.781], [-3.106, 1.793, -2.781], [-9.318, 0.0, -2.193], [-10.871, 2.69, -2.193], [-6.212, 5.38, -2.193], [-7.765, 2.69, -2.193], [-3.106, 5.38, -2.193], [-4.659, 2.69, -2.193], [0.0, 0.0, -2.193], [-1.553, 2.69, -2.193], [-9.318, 0.0, -0.294], [-10.871, 2.69, -0.294], [-6.212, 5.38, -0.294], [-7.765, 2.69, -0.294], [-3.106, 5.38, -0.294], [-4.659, 2.69, -0.294], [0.0, 0.0, -0.294], [-1.553, 2.69, -0.294], [-10.871, 4.483, 0.294], [0.0, 1.793, 0.294], [-7.765, 4.483, 0.294], [-9.318, 1.793, 0.294], [-4.659, 4.483, 0.294], [-6.212, 1.793, 0.294], [-1.553, 4.483, 0.294], [-3.106, 1.793, 0.294], [-10.871, 4.483, 2.193], [0.0, 1.793, 2.193], [-7.765, 4.483, 2.193], [-9.318, 1.793, 2.193], [-4.659, 4.483, 2.193], [-6.212, 1.793, 2.193], [-1.553, 4.483, 2.193], [-3.106, 1.793, 2.193], [-9.318, 0.0, 2.781], [-10.871, 2.69, 2.781], [-6.212, 5.38, 2.781], [-7.765, 2.69, 2.781], [-3.106, 5.38, 2.781], [-4.659, 2.69, 2.781], [0.0, 0.0, 2.781], [-1.553, 2.69, 2.781], [-9.314, -0.002, 4.678], [-10.871, 2.68, 4.67], [-6.207, 5.383, 4.685], [-7.759, 2.686, 4.676], [-3.109, 5.385, 4.686], [-4.657, 2.693, 4.685], [-0.006, -0.001, 4.679], [-1.558, 2.689, 4.679], [-10.872, 4.473, 5.247], [-0.005, 1.796, 5.27], [-7.758, 4.477, 5.264], [-9.313, 1.796, 5.266], [-4.657, 4.484, 5.286], [-6.206, 1.798, 5.284], [-1.56, 4.48, 5.273], [-3.108, 1.799, 5.288], [-10.872, 4.456, 7.126], [-7.762, 4.469, 7.156], [-1.561, 4.478, 7.171], [-9.309, 1.796, 7.167], [-0.007, 1.796, 7.172], [-6.203, 1.803, 7.194], [-4.656, 4.488, 7.194], [-3.109, 1.808, 7.198], [-9.329, 5.363, 7.698], [-12.41, 5.364, 7.712], [-6.225, 0.001, 7.756], [-10.869, 2.68, 7.761], [-3.1, 0.014, 7.776], [-7.758, 2.69, 7.787], [-1.554, 2.695, 7.795], [-4.657, 2.701, 7.81], [-9.356, 5.335, 9.555], [-12.378, 5.337, 9.574], [-6.253, -0.002, 9.639], [-3.092, 0.029, 9.67], [-10.866, 2.649, 9.688], [-7.753, 2.676, 9.726], [-1.551, 2.694, 9.732], [-4.654, 2.713, 9.753], [-9.311, 1.703, 10.24], [-4.667, 4.546, 10.264], [-12.42, 1.708, 10.248], [-1.525, 4.526, 10.265], [-7.816, 4.502, 10.269], [-10.86, 4.446, 10.271], [-6.196, 1.744, 10.344], [-3.103, 1.785, 10.396], [-0.738, 0.348, 12.435], [-8.722, 0.348, 12.462], [-4.956, 0.302, 12.534], [-0.81, 3.028, 12.808], [-4.789, 2.97, 12.841], [-8.845, 3.042, 12.888], [-10.998, 4.641, 13.383], [-2.783, 1.402, 13.755], [-6.859, 1.635, 14.132], [-6.826, 4.355, 14.155], [-11.045, 1.886, 14.116], [-2.772, 4.194, 14.268], [-0.634, 0.307, 15.487], [-9.009, 0.312, 15.485], [-4.791, 0.317, 15.589], [-4.814, 2.995, 15.67], [-0.659, 2.998, 15.631], [-8.964, 3.009, 15.652], [-6.905, 1.656, 17.048], [-11.028, 1.62, 17.051], [-2.705, 1.677, 17.019], [-6.892, 4.346, 17.06], [-11.036, 4.318, 17.005], [-2.718, 4.374, 17.084], [-8.948, 0.303, 18.533], [-0.668, 0.301, 18.512], [-4.835, 0.307, 18.542], [-8.964, 2.993, 18.549], [-0.658, 2.99, 18.574], [-4.803, 2.999, 18.587], [-6.896, 4.333, 20.023], [-11.004, 4.347, 19.986], [-2.736, 4.337, 19.999], [-6.896, 1.648, 19.999], [-11.002, 1.647, 19.996], [-2.733, 1.64, 19.995]]}}, {"contact_face": "(111)", "contact_strains_percent": [-6.6, -6.6], "area_angstrom2": 25.1, "formula": "Al27Ga15N27Sc7", "electron_barrier_eV": 2.21, "hole_barrier_eV": 3.4, "interface_energy_J_per_m2": 1.2, "rough_electron_barrier_at_the_opposite_face_eV": 1.28, "k_mesh": [6, 6, 1], "largest_force_eV_per_angstrom": 0.084, "relaxation_settled": true, "thickest_mixed_layer_angstrom": 0.0, "contact_atoms": 22, "contact_atoms_over_3.6_angstrom_from_the_semiconductors": 16, "structure_from_the_learned_potential": {"lattice_angstrom": [[0.0, 5.38, 0.0], [-4.659, -2.69, 0.0], [-1.539, -0.902, 36.725]], "species": ["Ga", "Ga", "Ga", "Sc", "Sc", "Sc", "N", "N", "N", "Al", "Al", "Al", "N", "N", "N", "Al", "Al", "Al", "N", "N", "N", "Al", "Al", "Al", "N", "N", "N", "Al", "Al", "Al", "N", "N", "N", "Al", "Al", "Al", "N", "N", "N", "Al", "Al", "Al", "N", "N", "N", "Al", "Al", "Al", "N", "N", "N", "Al", "Al", "Al", "N", "N", "N", "Al", "Al", "Al", "Ga", "Ga", "Ga", "Sc", "Sc", "Ga", "Ga", "Ga", "Ga", "Ga", "Sc", "Ga", "Ga", "Ga", "Sc", "Ga"], "cartesian_positions_angstrom": [[-0.776, 2.23, -14.215], [-0.785, 4.921, -14.214], [-3.103, 0.895, -14.214], [-3.11, -1.801, -14.152], [-4.655, 0.892, -11.916], [-1.552, 0.892, -11.898], [-3.105, 0.074, -10.369], [-0.067, -0.039, -10.368], [-1.488, 2.648, -10.368], [-4.601, -0.93, -9.653], [-1.608, 4.446, -9.654], [-3.107, 1.856, -9.654], [-4.647, -0.904, -7.796], [-1.564, -0.904, -7.797], [-3.106, 1.805, -7.796], [-1.549, 2.686, -7.16], [-3.106, 0.004, -7.16], [-0.005, -0.004, -7.16], [-3.106, 0.002, -5.289], [-0.003, -0.002, -5.289], [-1.551, 2.687, -5.289], [0.001, 1.792, -4.664], [-1.554, 4.482, -4.664], [-3.106, 1.794, -4.664], [0.0, 1.793, -2.781], [-1.553, 4.483, -2.781], [-3.106, 1.793, -2.781], [-3.106, 0.0, -2.193], [0.0, 0.0, -2.193], [-1.553, 2.69, -2.193], [-3.106, 0.0, -0.294], [0.0, 0.0, -0.294], [-1.553, 2.69, -0.294], [0.0, 1.793, 0.294], [-1.553, 4.483, 0.294], [-3.106, 1.793, 0.294], [0.0, 1.793, 2.193], [-1.553, 4.483, 2.193], [-3.106, 1.793, 2.193], [-3.106, 0.0, 2.781], [0.0, 0.0, 2.781], [-1.553, 2.69, 2.781], [-3.106, -0.0, 4.685], [0.0, 0.0, 4.695], [-1.553, 2.69, 4.695], [0.004, 1.796, 5.259], [-1.557, 4.486, 5.259], [-3.106, 1.788, 5.259], [-3.106, 1.784, 7.179], [-4.649, -0.89, 7.179], [-1.562, -0.89, 7.179], [-4.659, -2.688, 7.718], [-1.552, 2.691, 7.719], [-3.106, 0.002, 7.758], [-0.001, 0.002, 9.625], [-1.554, 2.691, 9.627], [-3.107, 0.0, 9.748], [-3.106, 1.826, 10.233], [-1.526, 4.467, 10.232], [-0.03, 1.78, 10.236], [-3.102, 2.667, 12.744], [-0.787, 4.045, 12.744], [-0.751, 1.349, 12.75], [-3.1, -0.002, 12.82], [-4.653, 2.684, 15.251], [-2.322, 1.351, 15.207], [-2.315, 4.026, 15.214], [-4.659, -0.011, 15.211], [-3.875, -1.351, 17.652], [-1.544, -0.008, 17.658], [-1.546, 2.683, 17.701], [-3.873, 1.339, 17.659], [-0.765, 4.032, 20.134], [-3.104, 2.681, 20.136], [-3.099, -0.009, 20.047], [-0.768, 1.334, 20.142]]}, "structure_relaxed_in_r2scan": {"lattice_angstrom": [[0.0, 5.38, 0.0], [-4.659, -2.69, 0.0], [-1.541, -0.892, 36.73]], "species": ["Ga", "Ga", "Ga", "Sc", "Sc", "Sc", "N", "N", "N", "Al", "Al", "Al", "N", "N", "N", "Al", "Al", "Al", "N", "N", "N", "Al", "Al", "Al", "N", "N", "N", "Al", "Al", "Al", "N", "N", "N", "Al", "Al", "Al", "N", "N", "N", "Al", "Al", "Al", "N", "N", "N", "Al", "Al", "Al", "N", "N", "N", "Al", "Al", "Al", "N", "N", "N", "Al", "Al", "Al", "Ga", "Ga", "Ga", "Sc", "Sc", "Ga", "Ga", "Ga", "Ga", "Ga", "Sc", "Ga", "Ga", "Ga", "Sc", "Ga"], "cartesian_positions_angstrom": [[-0.766, 2.248, -14.199], [-0.779, 4.917, -14.203], [-3.117, 0.898, -14.203], [-3.107, -1.797, -14.171], [-4.66, 0.898, -11.927], [-1.555, 0.895, -11.911], [-3.105, 0.072, -10.306], [-0.064, -0.037, -10.309], [-1.491, 2.651, -10.303], [-4.602, -0.928, -9.662], [-1.608, 4.448, -9.66], [-3.108, 1.857, -9.659], [-4.648, -0.904, -7.765], [-1.564, -0.903, -7.765], [-3.107, 1.805, -7.764], [-1.548, 2.686, -7.175], [-3.106, 0.005, -7.174], [-0.006, -0.003, -7.174], [-3.106, 0.002, -5.276], [-0.002, -0.002, -5.275], [-1.551, 2.688, -5.276], [0.001, 1.792, -4.679], [-1.554, 4.482, -4.679], [-3.106, 1.794, -4.679], [0.0, 1.793, -2.781], [-1.553, 4.483, -2.781], [-3.106, 1.793, -2.781], [-3.106, 0.0, -2.193], [0.0, 0.0, -2.193], [-1.553, 2.69, -2.193], [-3.106, 0.0, -0.294], [0.0, 0.0, -0.294], [-1.553, 2.69, -0.294], [0.0, 1.793, 0.294], [-1.553, 4.483, 0.294], [-3.106, 1.793, 0.294], [0.0, 1.793, 2.193], [-1.553, 4.483, 2.193], [-3.106, 1.793, 2.193], [-3.106, 0.0, 2.781], [0.0, 0.0, 2.781], [-1.553, 2.69, 2.781], [-3.106, -0.0, 4.672], [-0.0, -0.0, 4.681], [-1.553, 2.69, 4.68], [0.004, 1.796, 5.272], [-1.558, 4.485, 5.272], [-3.105, 1.788, 5.272], [-3.104, 1.783, 7.169], [-4.652, -0.89, 7.169], [-1.563, -0.894, 7.169], [-4.659, -2.69, 7.745], [-1.553, 2.689, 7.756], [-3.106, -0.0, 7.792], [0.0, 0.0, 9.62], [-1.554, 2.689, 9.639], [-3.106, -0.0, 9.741], [-3.112, 1.828, 10.282], [-1.52, 4.47, 10.279], [-0.029, 1.772, 10.28], [-3.104, 2.672, 12.774], [-0.783, 4.035, 12.768], [-0.758, 1.338, 12.772], [-3.101, -0.008, 12.878], [-4.652, 2.684, 15.261], [-2.329, 1.342, 15.236], [-2.316, 4.029, 15.242], [-4.656, -0.013, 15.238], [-3.874, -1.344, 17.671], [-1.544, -0.006, 17.677], [-1.545, 2.686, 17.685], [-3.873, 1.343, 17.678], [-0.766, 4.039, 20.141], [-3.106, 2.686, 20.129], [-3.098, -0.004, 20.075], [-0.763, 1.337, 20.13]]}}], "notes_on_the_results": {"notes": ["the search could add or remove atoms at the chemical potentials given, as if from a reservoir, and the interface energy includes what that gained; had the two crystals been their only source, with pure elements left over, the same cells would give 1.92 J/m², or less if those elements reacted in turn"]}, "run_times": ["structure search with the learned potential PET-MAD, 3 runs (76 to 238 atoms): 642 to 1,162 s each on 16 vCPUs (AMD EPYC, Intel Xeon).", "r²SCAN relaxation in our DFT code, 3 runs (76 to 238 atoms): 108 to 569 s each on 16 vCPUs (AMD EPYC, Intel Xeon).", "r²SCAN single point in our DFT code (238 atoms): 2,751 s on 16 vCPUs (Intel Xeon).", "r²SCAN single point in our DFT code, 2 runs (76 to 198 atoms): 57 to 122 s each on 16 vCPUs (AMD EPYC)."]}